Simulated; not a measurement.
{"formula": "C5H3ClN2O2", "space_group": "P2_1/c", "property": "electric field gradients and quadrupole couplings", "method": {"name": "r²SCAN+rVV10", "program": "dft", "known_error": "In our tests on 74 crystals, 83 quadrupole couplings of various elements lay typically 10% from the measured ones, and within 25% four times in five, though small ones can be far off."}, "notes": ["The gradients are for atoms at rest. Vzz is the tensor's principal value of largest size. A coupling is the size of eQVzz/h, for the isotope's tabulated quadrupole moment Q (Stone, IAEA, INDC(NDS)-0833, 2021). A site's number counts its element's sites in the structure's order.", "Our tests had no ²H, and no ¹⁴N in a molecule. Where water or a CH₃, NH₃ or NH₄ group turns, a measured coupling is an average, and can be far smaller.", "The remaining notes are on the crystal's structure and ground state.", "In a crystal of molecules, the gap in r²SCAN+rVV10 was typically 35 to 45% narrower than by G₀W₀ in our tests."], "caution": "Some of these results are doubtful; see the notes after them.", "values": {"sites": {"C1": {"Vzz_1e21_V_per_m2": 4.3, "asymmetry": 0.34}, "C2": {"Vzz_1e21_V_per_m2": 3.47, "asymmetry": 0.74}, "C3": {"Vzz_1e21_V_per_m2": 3.16, "asymmetry": 0.15}, "C4": {"Vzz_1e21_V_per_m2": -2.35, "asymmetry": 0.23}, "C5": {"Vzz_1e21_V_per_m2": 2.52, "asymmetry": 0.89}, "H1": {"Vzz_1e21_V_per_m2": 2.61, "asymmetry": 0.04, "isotope": "2H", "quadrupole_coupling_size_MHz": 0.18, "highest_NQR_line_MHz": 0.137}, "H2": {"Vzz_1e21_V_per_m2": 2.76, "asymmetry": 0.06, "isotope": "2H", "quadrupole_coupling_size_MHz": 0.191, "highest_NQR_line_MHz": 0.146}, "H3": {"Vzz_1e21_V_per_m2": 2.84, "asymmetry": 0.05, "isotope": "2H", "quadrupole_coupling_size_MHz": 0.196, "highest_NQR_line_MHz": 0.15}, "O1": {"Vzz_1e21_V_per_m2": -22.2, "asymmetry": 0.64, "isotope": "17O", "quadrupole_coupling_size_MHz": 13.7, "highest_NQR_line_MHz": 3.86}, "O2": {"Vzz_1e21_V_per_m2": -22.4, "asymmetry": 0.65, "isotope": "17O", "quadrupole_coupling_size_MHz": 13.8, "highest_NQR_line_MHz": 3.88}, "N1": {"Vzz_1e21_V_per_m2": -9.42, "asymmetry": 0.13, "isotope": "14N", "quadrupole_coupling_size_MHz": 4.66, "highest_NQR_line_MHz": 3.65}, "N2": {"Vzz_1e21_V_per_m2": -2.07, "asymmetry": 0.24, "isotope": "14N", "quadrupole_coupling_size_MHz": 1.02, "highest_NQR_line_MHz": 0.828}, "Cl": {"Vzz_1e21_V_per_m2": 35.9, "asymmetry": 0.23, "Vzz_axis": "towards a neighbouring C", "isotope": "35Cl", "quadrupole_coupling_size_MHz": 71.0, "highest_NQR_line_MHz": 35.8}}}, "structure": {"cell": {"a": 7.223, "b": 11.943, "c": 7.647, "beta": 117.93}, "sites": [["C", "4e", 0.0389, 0.0596, 0.2643], ["C", "4e", 0.1039, 0.7245, 0.4264], ["C", "4e", 0.1151, 0.6099, 0.4042], ["C", "4e", 0.1982, 0.2409, 0.3664], ["C", "4e", 0.1998, 0.1257, 0.4001], ["H", "4e", 0.036, 0.5294, 0.7915], ["H", "4e", 0.2216, 0.7318, 0.0552], ["H", "4e", 0.2421, 0.5616, 0.5155], ["O", "4e", 0.3101, 0.5107, 0.1388], ["O", "4e", 0.4572, 0.6048, 0.8588], ["N", "4e", 0.0484, 0.2115, 0.7078], ["N", "4e", 0.3625, 0.0699, 0.5734], ["Cl", "4e", 0.381, 0.1685, 0.0356]], "relaxed_in": "r²SCAN+rVV10", "starting_structure": "a measured one from the Crystallography Open Database"}, "ground_state": {"method": "r²SCAN+rVV10", "program": "dft", "energy_above_hull_meV_per_atom": 521, "magnetic_order": "none"}, "notes_on_the_results": {"notes": ["By Löwdin's projections, Cl's p orbital along the axis of Vzz holds 1.25 electrons, and the two across it 1.92 each on average. These counts move charge from anions to cations, so they compare only between sites with like neighbours, and to about 0.03 electron. In our tests such counts followed large changes of a gradient, but not always those of about 10%.", "Where the asymmetry is near 1, Vzz's sign and axis say little.", "The remaining notes are on the crystal's structure and ground state.", "Its volume ends 8% smaller than in the measured structure from which it began. The calculation leaves out thermal and zero-point expansion.", "Another structure of this formula, a measured one (COD 2225471) in space group P1, made of separate C₅H₃O₂N₂Cl molecules whose atoms are bonded differently, lies 19 meV per atom below the crystal."]}, "run_times": {"this_property": ["r²SCAN+rVV10 single point with electric field gradients (52 atoms, 90 k-points): 21 s on 16 vCPUs (AMD EPYC).", "r²SCAN+rVV10 single point (52 atoms, 90 k-points): 43 s on 16 vCPUs (Intel Xeon).", "Together these used 17 vCPU-minutes."]}}